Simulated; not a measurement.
{"formula": "HfTi2AgN", "space_group": "P4/mmm", "property": "a calculation that gave no result", "of": {"calculation": "magnetocrystalline anisotropy", "settings": {"functional": "r2SCAN", "self-consistent": false}}, "method": {"name": "magnetocrystalline anisotropy, for the crystal as relaxed in r²SCAN", "program": "dft"}, "caution": "The crystal's structure or ground state is in some doubt; see the notes after the results.", "structure": {"cell": {"a": 4.138, "c": 4.422}, "sites": [["Hf", "1a", 0, 0, 0], ["Ti", "2e", 0, 0.5, 0.5], ["Ag", "1c", 0.5, 0.5, 0], ["N", "1b", 0, 0, 0.5]], "relaxed_in": "r²SCAN", "starting_structure": "a calculated one from the Alexandria database"}, "ground_state": {"method": "r²SCAN", "program": "dft", "energy_above_hull_meV_per_atom": 77, "magnetic_order": "antiferromagnetic"}, "notes_on_the_results": {"notes": ["The anisotropy is not settled, since the spins' response to spin–orbit coupling could not be solved.", "The remaining notes are on the crystal's structure and ground state.", "DFT often gives a metal weak moments that the real one lacks, so this one's may not be real."]}, "run_times": {"this_calculation": ["r²SCAN single point with force-theorem magnetic anisotropy, stopped by an error (10 atoms, 405 k-points, spin-polarised): 25 s on 16 vCPUs (AMD EPYC)."]}}